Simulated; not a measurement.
{"material": "amorphous Hf₈₈Ti₁₂ oxide", "nominal_atomic_percent": {"Hf": 29.33, "O": 66.67, "Ti": 4.0}, "how_its_cells_were_made": "The learned potential PET-MAD-S 1.6 cooled 6 melts of about 99 atoms (starting temperature 4100 to 4400 K) at 90 to 97 K/ps, with its pressure corrected to DFT's, to 45% of their starting temperature, and then to 300 K in a few ps. VASP, in r²SCAN+rVV10 without spin, then relaxed each glass's atoms and volume at 0 K. Springs kept the hot anions from pairing. So fast a quench leaves more disorder than a real glass has, and the composition may really crystallise or unmix.", "cell": "Number 6 of 6. One cell's values scatter about the glass's.", "atoms_in_the_cell": {"Hf": 29, "O": 66, "Ti": 4}, "structure": {"method": "A learned potential's quench, last relaxed in r²SCAN+rVV10 by our DFT code.", "cubic_cell_side_angstrom": 10.862, "positions_angstrom": {"Hf": [[5.44, 3.35, 1.84], [5.02, 9.35, 0.53], [0.13, 2.53, 2.65], [2.92, 0.59, 1.74], [1.34, 1.7, 8.05], [8.62, 4.51, 1.32], [0.59, 7.61, 4.97], [10.58, 9.62, 7.47], [6.8, 9.82, 8.55], [6.9, 7.03, 1.78], [4.28, 1.71, 9.7], [8.24, 1.9, 4.05], [1.66, 8.45, 1.38], [9.59, 4.05, 8.28], [8.34, 7.24, 7.42], [1.02, 6.9, 9.39], [7.59, 2.22, 9.87], [2.94, 9.56, 8.86], [8.65, 5.24, 4.7], [0.85, 4.65, 5.74], [3.19, 2.73, 4.45], [4.01, 6.25, 10.23], [5.93, 8.04, 5.21], [6.51, 2.44, 6.66], [10.76, 0.61, 0.0], [3.78, 5.71, 6.83], [4.19, 0.17, 6.33], [1.25, 3.81, 10.64], [7.86, 10.85, 1.09]], "O": [[5.04, 7.28, 0.8], [5.8, 0.47, 7.54], [0.95, 10.76, 9.15], [8.26, 2.55, 7.92], [6.41, 0.37, 10.21], [6.83, 8.63, 6.92], [1.77, 6.45, 6.03], [5.45, 4.37, 6.99], [6.29, 2.28, 3.32], [8.36, 6.06, 2.92], [3.56, 10.82, 10.61], [2.65, 2.87, 9.35], [7.77, 0.12, 3.11], [7.11, 8.91, 0.83], [8.52, 6.49, 0.5], [3.44, 9.42, 1.88], [10.69, 4.07, 1.24], [5.23, 10.01, 4.88], [2.7, 8.05, 10.38], [3.24, 0.71, 8.19], [5.16, 4.63, 10.35], [7.82, 5.41, 8.27], [2.31, 1.24, 5.91], [5.85, 2.73, 8.83], [4.73, 2.11, 5.71], [9.74, 5.26, 6.64], [4.46, 6.85, 5.43], [4.15, 2.17, 0.79], [0.2, 7.59, 0.24], [5.7, 10.83, 1.8], [7.3, 2.53, 0.99], [2.34, 5.45, 0.17], [1.23, 3.54, 4.12], [1.39, 2.01, 0.96], [6.41, 8.05, 3.34], [1.6, 1.13, 3.36], [7.61, 8.02, 9.28], [9.84, 8.11, 6.24], [7.17, 0.99, 5.41], [2.86, 4.1, 6.02], [1.15, 10.32, 1.19], [9.95, 7.49, 8.81], [10.18, 1.52, 4.42], [8.87, 0.83, 10.24], [2.72, 6.06, 8.53], [9.74, 1.22, 1.72], [4.02, 3.87, 3.11], [1.22, 7.88, 3.16], [9.12, 3.59, 3.16], [0.8, 9.64, 5.36], [4.01, 1.03, 3.42], [6.55, 4.98, 1.68], [0.01, 0.66, 6.84], [5.16, 6.38, 8.46], [0.21, 5.02, 9.36], [10.6, 5.85, 4.44], [0.4, 3.29, 7.16], [1.32, 8.49, 8.13], [9.48, 9.65, 0.43], [8.63, 3.93, 10.19], [0.05, 2.37, 9.54], [3.63, 9.29, 7.04], [8.8, 9.99, 8.14], [4.98, 9.08, 9.37], [7.74, 3.52, 5.36], [7.48, 6.6, 5.59]], "Ti": [[6.1, 4.85, 8.66], [9.09, 8.0, 10.48], [5.85, 0.41, 3.59], [0.78, 0.55, 5.06]]}}, "density": {"method": "The volume that VASP's r²SCAN+rVV10 gave after the learned potential's quench.", "known_error": "It was 4% from the measured density (root mean square) in 45 oxide glasses and dense films.", "g_per_cm3": 8.32}, "thermal_conductivity": {"method": "Calculated by the harmonic theory of Allen and Feldman, in r²SCAN+rVV10 without spin, by our plane-wave PAW DFT code. That relaxed the cell's atoms again at its volume, to 0.003 eV/Å, and found its force constants by perturbation theory, at 500 eV and Γ. They were interpolated to 4×4×4 wavevectors, with the long-ranged forces of the Born charges. A mode's diffusivity sums its couplings to the others by the heat flux, and we gave that sum's delta function a Gaussian's standard deviation of 1.1 meV, which is four spacings of the lower half of the modes. The modes have Bose–Einstein statistics, and the structure is frozen at every temperature. Anharmonicity, the long free paths of sound waves, any electrons' heat and a film's interfaces are left out.", "known_error": "It usually reads low, and it failed its check on films. For about 55 bulk oxide glasses at room temperature, it gave a median 0.8 of the measured value, and 0.65 to 1.1 for eight in ten. About a quarter of those were measured as diffusivities, which we multiplied by our own heat capacities. For 19 oxide and nitride films the median was 0.8 too, but that range was 0.5 to 1.6, and it predicted the changes between one laboratory's films no better than assuming none. In–Zn and In–Ga–Zn oxides read 0.45 to 0.75, and no oxide of Hf or Zr could be checked. Other temperatures are nearly unchecked, and the cold values can be much lower still, as Si₃N₄'s was at 100 K.", "cautions": ["Some of these results are doubtful; see the notes after them."], "at_300_k_w_per_m_k": 0.778, "along_x_y_and_z_at_300_k_w_per_m_k": [0.831, 0.736, 0.768], "by_temperature_w_per_m_k": {"100 K": 0.392, "150 K": 0.533, "200 K": 0.641, "250 K": 0.721, "300 K": 0.778, "400 K": 0.851, "500 K": 0.892, "600 K": 0.916}, "notes_on_the_results": {"cautions": ["In this cell, some interpolated modes away from Γ are imaginary, and are left out."]}}, "dielectric_response": {"method": "Perturbation theory in r²SCAN+rVV10 by our DFT code, on a shifted 2×2×2 mesh, with the ions' part from the harmonic modes at Γ. One soft mode can dominate that part in a cell.", "known_error": "These weren't themselves checked against measurements. In 356 oxide cells both constants were a median 2% above those of a method in VASP, whose static constant erred by about 25% against measured oxides. That one was 1.6 to 1.8 times too high for five of nine films with much La or Zr, and only 0.4 to 0.6 of the four highest measured constants, those of Nb₂O₅, SrTa₂O₆, LaLuO₃ and a bismuth borate.", "electronic_dielectric_constant": 4.24, "static_dielectric_constant": 19.6, "mean_born_charges_e": {"Hf": 4.97, "O": -2.46, "Ti": 4.62}}, "run_times": ["r²SCAN+rVV10 relaxation, perturbation theory with a field and Allen–Feldman sums in our DFT code (99 atoms): 815 s on 16 vCPUs (AMD EPYC)."]}